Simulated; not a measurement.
{"formula": "K4LiNp3O12", "space_group": "I4/mmm", "property": "relaxed structure and formation energy", "method": {"name": "r²SCAN+U (U = 1 eV on Np)", "program": "dft", "known_error": "On 18 oxides and halides of Np and Pu in our tests, each left out of the fit of its elements' energies, it missed measured formation enthalpies by 0.04 eV per atom on average, but, partly against estimated enthalpies, it put some halides 0.05 to 0.27 too low."}, "notes": ["A learned potential took the relaxation's first steps, and DFT finished it. No distortion of lower symmetry was looked for, except any that an order of spins or orbitals brings, so the crystal may be unstable against one.", "The values with spin–orbit coupling rest on a further run, with no atom moved and the spins started along c. All the others leave it out.", "The hull is built from a list of measured and predicted phases of these elements, in the same method. Most of those were relaxed by a learned potential and then loosely by DFT, which in a few left the potential's cell as it was.", "The energies of the metals with a U, and of O₂, F₂ and Cl₂, each have a shift that is fitted to measured formation enthalpies.", "A label such as Np1 counts that element's sites, in the structure's order.", "The formation energy is relative to bcc K, bcc Li, Np's fitted energy and O₂'s fitted energy.", "The moments on neptunium are the spins alone, without the orbital moment, which opposes the spin and is usually as large or larger. The real moments on neptunium, and their order, may be quite different, or they may vanish.", "Neptunium has no stable isotope, so this crystal is radioactive.", "The formation energy isn't corrected for spin–orbit coupling.", "In our tests on NpO₂ and PuO₂, the gap in r²SCAN+U was 0.9 to 1.4 eV too narrow (against the measured gaps in McCleskey et al., J. Appl. Phys. 113, 013515, 2013).", "With spin–orbit coupling a gap in r²SCAN+U is usually too narrow, so it needn't be nearer the real one than the gap without.", "r²SCAN+U can choose the wrong magnetic order, or give one to a crystal that really has none.", "With a U, an order of the f orbitals can distort a crystal far more than it really does."], "caution": "Some of these results are doubtful; see the notes after them.", "structure": {"cell": {"a": 8.508, "c": 8.501}, "sites": [["K", "8f", 0.25, 0.25, 0.25], ["Li", "2a", 0, 0, 0], ["Np", "2b", 0, 0, 0.5], ["Np", "4c", 0, 0.5, 0], ["O", "4d", 0, 0.5, 0.25], ["O", "4e", 0, 0, 0.2789], ["O", "8i", 0.2787, 0, 0], ["O", "8j", 0.2566, 0.5, 0]], "relaxed_in": "r²SCAN+U (U = 1 eV on Np)", "before_relaxation": {"source": "a calculated one from the Alexandria database", "space_group": "Im-3m", "cell": {"a": 8.573}, "sites": [["K", "8c", 0.25, 0.25, 0.25], ["Li", "2a", 0, 0, 0], ["Np", "6b", 0, 0.5, 0.5], ["O", "12d", 0.25, 0, 0.5], ["O", "12e", 0.2779, 0, 0]]}}, "values": {"formation_energy_eV_per_atom": -2.645, "energy_above_hull_meV_per_atom": 10, "band_gap_eV": 1.51, "density_g_per_cm3": 5.76, "volume_Å3_per_atom": 15.38, "magnetic_order": "antiferromagnetic", "kind_of_order_is_decided_in_this_method": true, "net_moment_μB_per_formula_unit": 0.0, "band_gap_with_spin_orbit_eV": 1.08, "dimensions_of_bonding": 3, "is_polar": false, "nearest_neighbours_Å": {"Np–O": 1.88, "Li–O": 2.37, "K–O": 3.01}, "neighbours": {"K": "12 O (6 at 3.01 and 6 at 3.02 Å) [KO₁₂ cuboctahedron]", "Li": "6 O at 2.37 Å [LiO₆ octahedron]", "Np1": "6 O (2 at 1.88 and 4 at 2.07 Å) [NpO₆ octahedron, uneven bonds]", "Np2": "6 O (2 at 1.88, 2 at 2.13 and 2 at 2.18 Å, the nearest two 180° apart) [NpO₆ octahedron, uneven bonds]", "O1 and O4": "2 Np at 2.07 to 2.18 Å (180° apart) and 4 K at 3.01 Å", "O2 and O3": "1 Np at 1.88 Å, 1 Li at 2.37 Å and 4 K at 3.02 Å"}, "shortest_distances_of_other_pairs_Å": {"K–Li": 3.68, "K–Np": 3.68}, "lowest_mixture_of_other_formulas": [{"formula": "K2NpO4", "space_group": "I4/mmm", "share_of_atoms": 0.438, "formation_energy_eV_per_atom": -2.67, "structure_is_from": "the Materials Project"}, {"formula": "K2Np2O7", "space_group": "Imma", "share_of_atoms": 0.412, "formation_energy_eV_per_atom": -2.816, "structure_is_from": "Alexandria"}, {"formula": "Li4NpO5", "space_group": "I4/m", "share_of_atoms": 0.125, "formation_energy_eV_per_atom": -2.602, "structure_is_from": "the Materials Project"}, {"formula": "O2", "share_of_atoms": 0.025}], "energy_above_that_mixture_meV_per_atom": 10}, "notes_on_the_results": {"notes": ["The crystal's relaxation began in space group Im-3m with 20 atoms in the primitive cell, and didn't keep that symmetry.", "Through its 6 O, Li shares corners with 6 Np. Through its 6 O, each Np shares corners with 2 Li and 4 Np (Np–O–Np 180°). That count leaves out K.", "No other structure of this formula was found to lie lower.", "Occupations of the f shells' natural orbitals, out of 1 for each spin, with U = 1 eV on Np: Np2, majority 1.00, 0.53, 0.30, 0.26, 0.16 × 2, 0.09 and minority 0.45, 0.22, 0.21, 0.14 × 2, 0.09, 0.00; Np1, 0.52, 0.33, 0.32, 0.23 × 2, 0.18, 0.00 in both spins. These 5f orbitals are found without spin–orbit coupling, which would mix them, so the real states are combinations of them.", "The electrons with a U may settle in several states, and this is the lowest that a search found in this cell. The orbitals with a U have less symmetry than the starting structure, and the atoms were free to follow.", "Whether the band gap is direct is left open, since the calculated cell is nearly 4 copies of a smaller one, whose bands it folds together."]}, "run_times": {"relaxation_and_ground_state": ["The learned potential PET-OMat, first guess at the structure, which DFT may not use (20 atoms): 6 s on 4 vCPUs (AMD EPYC).", "r²SCAN+U single point, 17 runs: from 27 s (20 atoms, 3×3×3 k-mesh, light settings) to 2.6 min (40 atoms, 16 k-points, spin-polarised, light settings) on 4 vCPUs (Intel Xeon), summing to 19 min.", "r²SCAN+U single point, 6 runs (spin-polarised): from 19 s (20 atoms, 3×3×3 k-mesh) to 70 s (40 atoms, 16 k-points, light settings) on 16 vCPUs (Intel Xeon), summing to 4.3 min.", "r²SCAN+U search for the lowest filling of the orbitals, 3 runs (20 atoms, 2×2×2 k-mesh, spin-polarised, light settings): 35 s to 7.4 min each on 4 vCPUs (Intel Xeon), summing to 11 min.", "r²SCAN+U relaxation, 2 runs (20 atoms, 4×4×4 k-mesh, spin-polarised, 7 steps): 92 s to 1.9 min each on 16 vCPUs (Intel Xeon).", "r²SCAN+U single point with band energies, 2 runs (20 atoms, 5×5×5 k-mesh, spin-polarised): 42 s (bands at 24 k-points) and 50 s (bands at 56 k-points) on 16 vCPUs (Intel Xeon).", "r²SCAN+U single point with band energies (20 atoms, 3×3×3 k-mesh, bands at 11 k-points, spin-polarised): 96 s on 4 vCPUs (Intel Xeon).", "r²SCAN+U+SOC single point with band energies, 2 runs (20 atoms, 3×3×3 k-mesh): 2.5 min (bands at 11 k-points) and 5.4 min (with a search for the band edges over many further k-points) on 16 vCPUs (Intel Xeon).", "Together these used 6.6 vCPU-hours."]}}